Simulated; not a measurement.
{"step": "RhCl3* → RhCl2* + Cl*", "face": "Rh(100)", "about": "Part of a network of reactions for the thermal atomic layer deposition of Rh on itself. The slab was cut from the crystal at rev-vdW-DF2's lattice (a = 3.811 Å), and is 7.6 Å thick, with its lowest 60% of atoms held. In rev-vdW-DF2 its surface energy is 14% above that of the lowest face that was tried, (111). In rev-vdW-DF2's tests of this slab with Cl, CO and an adatom, a finer k-mesh than the energies' moved an energy of adsorption by up to 0.01 eV (0.6%), a wider cell (where the site was the same) by 0.007 eV (0.4%), and more held layers by 0.02 eV (1.1%), where the percentages are of those energies' mean size.", "method": "Plane-wave PAW DFT in our DFT code. rev-vdW-DF2 made the structures and vibrations, from starts that learned potentials proposed, and r²SCAN+rVV10, optB88-vdW and RPBE are single points on those structures. optB88-vdW is close kin to rev-vdW-DF2, so their agreement shows little, and RPBE has no dispersion, so it binds large fragments too weakly. A star marks what is adsorbed. Each fragment is alone in its cell on a clean face, where a film that grows is crowded and rough. Energies are electronic, with no zero-point energy unless they say so. The slab is Rh80, with its lowest 48 atoms held, in a cell of 1.16 nm² by 22.5 Å, with a dipole correction. Its k-mesh is 2×2 shifted for structures and 3×3 for energies, which are extrapolated from a Gaussian smearing of 0.2 eV. Each energy had a search for lower electronic states. rev-vdW-DF2's also tested for a magnet, and the other methods have spin only where it found one. Wavenumbers are with the slab held still, so by the reduced mass the stretch of a bond to one of its atoms is too low, by up to about half where that atom is much the lighter. Reactants and products are each at their lowest found, and apart, from runs that aren't among those timed here. For a metal complex that any cycle doses, a whole silane, H2, O2, O3 and N2O, that is only among the forms in which it lands from the gas. Free molecules and solids were relaxed in rev-vdW-DF2 too, in cells and meshes of their own, and each method has one cutoff for them and the slab. Atoms count as bonded within 1.22 times the sum of their covalent radii plus 0.1 Å, and hollows of different stacking aren't told apart.", "search": "The learned potential PET-MAD began 18 scans and 40 guesses with the bonds half made, and refined the lowest, which it also tried at 24 other places. Another learned potential climbed from 32 copies of the lowest tops. DFT tried 2 of the lowest paths, and a lower one may exist. Moves between sites and conformers are taken to be faster than the step. One calculator jumped between all these structures, which is the likely cause of any warning on its trajectory's energy.", "known_errors": ["Against 15 barriers of small molecules on Ru, Rh, Ir and NiAl, derived from measurements (three are those of functionals that match molecular beams, one of them RPBE), the mean absolute error was 0.41 eV (46% of the mean size) in rev-vdW-DF2, 0.50 (55%) in r²SCAN+rVV10, 0.35 (39%) in optB88-vdW and 0.16 (18%) in RPBE. On average rev-vdW-DF2 put the 7 from the gas 0.56 eV (77%) too low, the 5 splittings on the surface 0.29 eV (31%) too low and the 3 recombinations 0.28 eV (22%) too high. In rev-vdW-DF2, 29 differences between them of over 0.2 eV (0.87 on average) were 58% off, and 86% had the right sign. So rev-vdW-DF2 missed our pass mark (0.2 eV and 25%, with differences under 50% off and 85% right in sign). RPBE met it. Trends between faces are barely tested. No measured case had a halogen, a precursor or a large ligand, or was on Mo or a silicide.", "In all 26 whole reactions that were checked against tabulated enthalpies (of metal halides, carbonyls and RuO₄), all four methods put the way from the gaseous precursor to the film too far uphill, by a mean 1.6 to 1.9 eV a molecule (47% to 57% of the mean size). Their spread doesn't show this error, and how it's shared among the steps is unknown.", "A random 162 steps were searched again on PET-MAD alone, about three times as hard and from another seed. In rev-vdW-DF2 its top was over 0.1 eV lower (about 14% of a typical barrier) in 24, and that much higher in 11. Only 10 of the lower ones were converged saddles that lead to the products, and those were at most 0.5 eV lower.", "As a test of the program alone, VASP made r²SCAN+rVV10 single points on the same structures for 1099 steps of smaller fragments without spin. Its barriers differed from our DFT code's by a mean 0.004 eV (0.6% of their mean size), and by at most 0.03."], "outcome": "The top is a saddle that was converged on DFT's forces, with a negative curvature along its mode. DFT relaxations from its two sides gave the structures before and after it. Those could stop at 0.05 eV/Å, so either may be a shelf and no true minimum. The Rh–Cl distance is already 2.99 Å in the minimum before this saddle, which is past what counts as a bond. ", "reaction_energy_eV": {"rev-vdW-DF2": -0.9, "r²SCAN+rVV10": -1.09, "optB88-vdW": -0.85, "RPBE": -0.58, "range": "0.51 eV, 60% of their mean size (0.24 eV without RPBE)", "signs": "agree"}, "in_rev-vdW-DF2": {"apart": {"RhCl3*": "Rh to 2 Rh; Cl to 2 Rh (×2)", "RhCl2*": "Rh to 2 Rh; Cl to 2 Rh (×2)", "Cl*": "Cl to 4 Rh"}, "along_the_path": {"before": {"eV_against_the_top_on_the_structures_mesh": -0.01, "parting_Rh1–Cl3_Å": 2.99, "bonded": "Rh to 2 Rh; Cl to 2 Rh (×3)"}, "top": {"eV_against_the_top_on_the_structures_mesh": 0.0, "parting_Rh1–Cl3_Å": 3.07, "bonded": "Rh to 2 Rh; Cl to 2 Rh (×3)"}, "after": {"eV_against_the_top_on_the_structures_mesh": -0.32, "parting_Rh1–Cl3_Å": 4.35, "bonded": "Rh to 2 Rh; Cl to 2 Rh (×3)"}}, "at_the_top": {"bonds_to_the_slab_Å": {"Rh1–Rh(s)": [2.45, 2.55], "Cl2–Rh(s)": [2.44, 2.49], "Cl3–Rh(s)": [2.36, 2.44], "Cl4–Rh(s)": [2.42, 2.54]}, "own_bonds_Å": {"Rh1–Cl2": 2.32, "Rh1–Cl4": 2.33}, "bader_charge_e": -0.89, "bader_charges_e": {"Rh1": 0.31, "Cl2": -0.39, "Cl3": -0.41, "Cl4": -0.4}, "work_function_eV": {"clean": 5.37, "with_it": 5.15}, "d_band_centre_of_the_bonded_atoms_when_clean_eV": -1.69, "largest_move_of_a_slab_atom_Å": 0.12, "wavenumbers_cm-1": "26i 65 98 116 132 147 172 186 203 231 255 266", "structure_Å": "Rh1 0.00 0.00 2.11; Cl2 2.32 -0.10 2.04; Cl3 -0.40 -3.04 1.98; Cl4 -2.33 -0.03 2.06; Rh(s) -0.01 1.27 0.02; Rh(s) 0.00 -1.56 0.09; Rh(s) 2.72 1.27 0.06; Rh(s) 2.73 -1.55 0.06; Rh(s) 0.01 -4.31 0.04; Rh(s) -2.74 1.27 0.05; Rh(s) -2.77 -1.52 0.05"}}, "notes": ["In rev-vdW-DF2, r²SCAN+rVV10, optB88-vdW, RPBE the top lies below the reactants or the products, so the barrier is at least the rise to the higher of those."], "doubts": ["Some of these results are doubtful; see the notes after them."], "notes_on_the_results": {"doubts": ["RhCl3* has a pose 0.39 eV lower in rev-vdW-DF2 that counts as broken, though its Rh–Cl distance is only 2.98 Å, so its energy depends on where a bond is taken to end.", "On PET-MAD the molecule broke as it landed in 102 of 112 tries, so it probably also has a faster way to split than this one."]}, "run_times": ["a search for a fragment's poses with the learned potential PET-MAD (84 atoms): 1,123 s on 16 vCPUs (Intel Xeon).", "a search for a step's saddles with the learned potential PET-MAD (84 atoms): 1,283 s on 16 vCPUs (AMD EPYC).", "rev-vdW-DF2 search for a saddle and its ends in our DFT code, with the learned potential PET-MAD choosing the steps, 5 runs (84 atoms): 412 to 6,385 s each on 16 vCPUs (AMD EPYC, Intel Xeon).", "rev-vdW-DF2 relaxation of a slab in our DFT code (80 atoms): 67 s on 16 vCPUs (Intel Xeon).", "rev-vdW-DF2 single point on a slab in our DFT code, with a search for lower electronic states, 3 runs (80 to 84 atoms): 26 to 531 s each on 16 vCPUs (AMD EPYC, Intel Xeon).", "r²SCAN+rVV10 single point on a slab in our DFT code, with a search for lower electronic states, 2 runs (80 to 84 atoms): 170 to 309 s each on 16 vCPUs (AMD EPYC, Intel Xeon).", "optB88-vdW single point on a slab in our DFT code, with a search for lower electronic states, 2 runs (80 to 84 atoms): 98 to 210 s each on 16 vCPUs (Intel Xeon).", "RPBE single point on a slab in our DFT code, with a search for lower electronic states, 2 runs (80 to 84 atoms): 41 to 84 s each on 16 vCPUs (Intel Xeon).", "searches for saddles and their ends with a learned potential, and not DFT (84 atoms): 21 s on one shared H100.", "rev-vdW-DF2 force constants of an adsorbate by finite differences in our DFT code (84 atoms): 1,349 s on 16 vCPUs (Intel Xeon)."]}